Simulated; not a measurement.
{"formula": "SrCaB2O5", "space_group": "Pbca", "property": "band gap under pressure", "method": {"name": "r²SCAN, from cells of slightly less and more volume with the shape and atoms relaxed, at 0 K", "program": "dft", "known_error": "In our tests of r²SCAN on nine mostly stiff crystals without moments, the gap's dE/d ln V was on average 1.0 eV from the measured one and its dE/dP 7 meV per GPa, though a soft crystal's error per GPa can be many times that."}, "notes": ["The remaining notes are on the crystal's structure and ground state.", "The gap in r²SCAN is typically 20 to 30% too narrow, by our tests."], "structure": {"cell": {"a": 5.86, "b": 12.705, "c": 12.147}, "sites": [["Sr", "8c", 0.1131, 0.0845, 0.1205], ["Ca", "8c", 0.122, 0.2377, 0.868], ["B", "8c", 0.1188, 0.1756, 0.6108], ["B", "8c", 0.1236, 0.5128, 0.8793], ["O", "8c", 0.0032, 0.7298, 0.8124], ["O", "8c", 0.0879, 0.066, 0.6017], ["O", "8c", 0.1071, 0.0831, 0.3307], ["O", "8c", 0.1779, 0.0591, 0.911], ["O", "8c", 0.2271, 0.7249, 0.5447]], "relaxed_in": "r²SCAN", "starting_structure": "a guess, made by putting other elements into another crystal's structure, and relaxing or resizing it with learned potentials"}, "values": {"gap_slope_with_pressure_meV_per_GPa": 84.9, "gap_slope_with_log_volume_eV": -6.43, "least_direct_gap_slope_with_log_volume_eV": -6.43, "hydrostatic_bulk_modulus_GPa": 75.8}, "ground_state": {"method": "r²SCAN", "program": "dft", "energy_above_hull_meV_per_atom": 0, "band_gap_eV": 5.45, "magnetic_order": "none"}, "notes_on_the_results": {"notes": ["With 2% less and more volume (steps of 0.02 in ln V), and the shape and atoms relaxed, the pressure changes by +1.55 and −1.48 GPa, which is a bulk modulus of 75.8 GPa. Each 1% of volume changes a by 0.50%, b by 0.11% and c by 0.39%.", "The r²SCAN gap changes by +131 meV when squeezed and by −126 meV when stretched, so dE/d ln V is −6.43 eV and dE/dP is 84.9 meV per GPa.", "The gap stays direct, so the least direct gap has nearly the same slope."]}, "run_times": {"this_property": ["r²SCAN relaxation in a fixed cell, 6 runs (72 atoms, 63 k-points): from 84 s (3 steps) to 3.4 min (7 steps) on 16 vCPUs (Intel Xeon), summing to 13 min.", "r²SCAN single point with band energies, 3 runs (72 atoms, 12 k-points): from 30 s (bands at 15 k-points) to 42 s (bands at 19 k-points) on 16 vCPUs (Intel Xeon), summing to 1.9 min.", "Together these used 4.0 vCPU-hours."]}}